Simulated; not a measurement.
{"formula": "Mn3B4", "space_group": "Immm", "property": "shifts of the vibrations at Γ with pressure", "method": {"name": "harmonic modes at Γ, from force constants by displacements in r²SCAN, in cells with 2% less and more volume, with the shape and atoms relaxed, in the same magnetic order", "program": "The DFT code, with our own scripts for the modes and their slopes", "known_error": "In our only test on a metal, Sb, the slope was nearly twice the measured one, while in 14 insulators without moments, half of 62 measured slopes, all under 10 cm⁻¹ per GPa, were met within 0.4."}, "notes": ["A Grüneisen parameter is −d ln ν/d ln V, and a slope is that times the frequency over the bulk modulus, both at zero pressure and 0 K.", "In our tests, two codes' Grüneisen parameters differed by up to 0.15 for lines above 170 cm⁻¹, and mostly by up to 0.4 for those from 90 to 150, and none under 90 was compared.", "The k-points can move a metal's low modes far: in our tests a denser mesh raised one by half in one metal, and made a large imaginary one real in another.", "The remaining notes are on the crystal's structure and ground state.", "r²SCAN can give a metal moments that are too large, or that the real one lacks, and can choose the wrong order."], "caution": "Some of these results are doubtful; see the notes after them.", "values": {"highest_mode_slope_cm-1_per_GPa": 5.0, "highest_mode_gruneisen_parameter": 1.36, "least_gruneisen_parameter_of_modes_from_50_cm-1": 1.04, "modes": [{"frequency_cm-1": 216, "symmetry": "B2g", "allowed_in": "Raman", "gruneisen_parameter": 1.27, "slope_cm-1_per_GPa": 1.1, "kinetic_energy_and_motion": "Mn 94%"}, {"frequency_cm-1": 218, "symmetry": "B2u", "allowed_in": "infrared", "gruneisen_parameter": 1.48, "slope_cm-1_per_GPa": 1.4, "kinetic_energy_and_motion": "Mn 98%"}, {"frequency_cm-1": 220, "symmetry": "B3u", "allowed_in": "infrared", "gruneisen_parameter": 1.68, "slope_cm-1_per_GPa": 1.6, "kinetic_energy_and_motion": "Mn 99%"}, {"frequency_cm-1": 228, "symmetry": "B3g", "allowed_in": "Raman", "gruneisen_parameter": 1.53, "slope_cm-1_per_GPa": 1.5, "kinetic_energy_and_motion": "Mn 87%"}, {"frequency_cm-1": 271, "symmetry": "B1u", "allowed_in": "infrared", "gruneisen_parameter": 1.13, "slope_cm-1_per_GPa": 1.3, "kinetic_energy_and_motion": "Mn 99%"}, {"frequency_cm-1": 322, "symmetry": "Ag", "allowed_in": "Raman", "gruneisen_parameter": 1.69, "slope_cm-1_per_GPa": 2.3, "kinetic_energy_and_motion": "Mn 100%"}, {"frequency_cm-1": 461, "symmetry": "B3u", "allowed_in": "infrared", "gruneisen_parameter": 1.55, "slope_cm-1_per_GPa": 3.0, "kinetic_energy_and_motion": "B 79%, Mn 21%"}, {"frequency_cm-1": 467, "symmetry": "B2g", "allowed_in": "Raman", "gruneisen_parameter": 1.28, "slope_cm-1_per_GPa": 2.5, "kinetic_energy_and_motion": "B 94%"}, {"frequency_cm-1": 470, "symmetry": "B1u", "allowed_in": "infrared", "gruneisen_parameter": 1.6, "slope_cm-1_per_GPa": 3.2, "kinetic_energy_and_motion": "B 78%, Mn 22%"}, {"frequency_cm-1": 494, "symmetry": "B2u", "allowed_in": "infrared", "gruneisen_parameter": 1.57, "slope_cm-1_per_GPa": 3.2, "kinetic_energy_and_motion": "B 87%"}, {"frequency_cm-1": 497, "symmetry": "B3g", "allowed_in": "Raman", "gruneisen_parameter": 1.76, "slope_cm-1_per_GPa": 3.7, "kinetic_energy_and_motion": "B 88%"}, {"frequency_cm-1": 523, "symmetry": "B3g", "allowed_in": "Raman", "gruneisen_parameter": 1.04, "slope_cm-1_per_GPa": 2.3, "kinetic_energy_and_motion": "B 99%"}, {"frequency_cm-1": 525, "symmetry": "B2u", "allowed_in": "infrared", "gruneisen_parameter": 1.13, "slope_cm-1_per_GPa": 2.5, "kinetic_energy_and_motion": "B 90%"}, {"frequency_cm-1": 550, "symmetry": "Ag", "allowed_in": "Raman", "gruneisen_parameter": 1.47, "slope_cm-1_per_GPa": 3.4, "kinetic_energy_and_motion": "B 100%"}, {"frequency_cm-1": 700, "symmetry": "B1u", "allowed_in": "infrared", "gruneisen_parameter": 1.13, "slope_cm-1_per_GPa": 3.3, "kinetic_energy_and_motion": "B 100%; stretches B–B"}, {"frequency_cm-1": 810, "symmetry": "B2g", "allowed_in": "Raman", "gruneisen_parameter": 1.42, "slope_cm-1_per_GPa": 4.8, "kinetic_energy_and_motion": "B 99%; stretches B–B"}, {"frequency_cm-1": 824, "symmetry": "B3u", "allowed_in": "infrared", "gruneisen_parameter": 1.31, "slope_cm-1_per_GPa": 4.5, "kinetic_energy_and_motion": "B 99%; stretches B–B"}, {"frequency_cm-1": 884, "symmetry": "Ag", "allowed_in": "Raman", "gruneisen_parameter": 1.36, "slope_cm-1_per_GPa": 5.0, "kinetic_energy_and_motion": "B 100%; stretches B–B"}], "bulk_modulus_GPa": 238, "percent_change_of_axes_for_1_percent_of_volume": {"a": 0.27, "b": 0.43, "c": 0.3}}, "structure": {"cell": {"a": 2.943, "b": 3.004, "c": 12.876}, "sites": [["Mn", "2a", 0, 0, 0], ["Mn", "4j", 0.5, 0, 0.1874], ["B", "4i", 0, 0, 0.4334], ["B", "4j", 0.5, 0, 0.3585]], "relaxed_in": "r²SCAN", "starting_structure": "a calculated one from the Materials Project"}, "ground_state": {"method": "r²SCAN", "program": "dft", "energy_above_hull_meV_per_atom": 20, "magnetic_order": "ferromagnetic"}, "notes_on_the_results": {"notes": ["If it's really a metal, free electrons largely hide the infrared lines.", "A separate calculation of its harmonic spectrum, by frozen waves, found no imaginary mode at its own wavevectors."]}, "run_times": {"this_property": ["r²SCAN relaxation in a fixed cell, 6 runs (7 atoms, 1,600 k-points, spin-polarised): from 11 s (2 steps) to 18 s (4 steps) on 16 vCPUs (AMD EPYC), summing to 90 s.", "r²SCAN finite-difference Γ-point phonons with their ground state, 3 runs (7 atoms, 1,600 k-points, spin-polarised): 3.7 to 7.3 min each on 16 vCPUs (AMD EPYC), summing to 15 min.", "Together these used 4.5 vCPU-hours."]}}